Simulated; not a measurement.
{"formula": "NaAgGeF6", "space_group": "P-31c", "property": "Bader charges", "method": {"name": "r²SCAN, with Bader's analysis of the density", "program": "our DFT code", "known_error": "In our tests on over 100 crystals, our DFT code's and VASP's mean charges of an element differed by 0.01 e in the median, and by about 0.3 e at most, in perchlorates, where our DFT code's match a calculation with all the electrons."}, "notes": ["A Bader charge is not an oxidation state: in a salt it's usually smaller, and in an alloy it also counts how the atoms share the space.", "Our own script averages the atoms' charges, and gives any maximum of the density on a bond between two like atoms of a non-metal or metalloid to those atoms.", "The remaining notes are on the crystal's structure and ground state.", "r²SCAN puts Cu's and Ag's filled d levels too high, so such a compound's gap is typically 1 to 2 eV too narrow, and can close."], "structure": {"cell": {"a": 5.574, "c": 9.364}, "sites": [["Na", "2c", "1/3", "2/3", 0.25], ["Ag", "2b", 0, 0, 0], ["Ge", "2d", "2/3", "1/3", 0.25], ["F", "12i", 0.0633, 0.4027, 0.6407]], "relaxed_in": "r²SCAN", "starting_structure": "a calculated one from the Alexandria database"}, "values": {"mean_charges_e": {"Na": 0.91, "Ag": 0.85, "Ge": 2.79, "F": -0.76}, "mean_basin_volumes_Å3": {"Na": 8.3, "Ag": 20.9, "Ge": 5.5, "F": 15.1}}, "ground_state": {"method": "r²SCAN", "program": "our DFT code", "energy_above_hull_meV_per_atom": 17, "magnetic_order": "none"}, "run_times": {"this_property": ["Our DFT code, r²SCAN single point with Bader charges (18 atoms, 196 k-points): 39 s on 4 vCPUs (Intel Xeon)."]}}